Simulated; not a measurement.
{"formula": "Mg2Ga2SeS4", "space_group": "P-3m1", "property": "point defect", "of": {"defect": "Al on Mg's site"}, "method": {"name": "HSE06 supercell at one k-point, with the atoms held where r²SCAN+rVV10 left them after a search in PBEsol, and corrected for its size", "program": "VASP 6.6.1, with our DFT code for the band gap and the permittivities, and pydefect 0.10.1 for the correction", "known_error": "Twenty donors' levels were 0.13 eV from measured ones on average, but the eight deeper than 0.1 eV were 0.3 off and the worst 1.2."}, "notes": ["Charges from +1 to −1 were calculated, in a supercell of 63 atoms whose images lie 9.9 Å apart. There, at one mean-value k-point, away from Γ, VASP relaxed eleven defect structures with PBEsol, and then, with r²SCAN+rVV10, the best at each charge that the defect held. A relaxation stops, often at its first step in the second functional, once it is predicted to gain under 4 meV more in the first or 8 meV in the second, and that gain is counted. One that runs out of steps may have up to 50 meV left. The size correction (after Kumagai and Oba) uses a static permittivity of 7.3 to 10.8 by axis.", "Only the nearest neighbours are listed, so longer bonds may be left out.", "A shallow level's depth isn't the hybrid's own, since the model takes its mass and permittivity from the study in r²SCAN."], "caution": "The crystal's structure or ground state is in some doubt; see the notes after the results.", "structure": {"cell": {"a": 3.734, "c": 15.343}, "sites": [["Mg", "2d", "1/3", "2/3", 0.1056], ["Ga", "2d", "1/3", "2/3", 0.6661], ["Se", "1a", 0, 0, 0], ["S", "2d", "1/3", "2/3", 0.3971], ["S", "2d", "1/3", "2/3", 0.8084]], "relaxed_in": "r²SCAN+rVV10", "starting_structure": "a calculated one, made by putting other elements into a structure from the Materials Project or the Crystallography Open Database and relaxing it with the learned potential PET-OMat"}, "values": {"host_band_gap_eV": 1.34, "stable_charges": [1, 0], "transition_levels": [{"charges": "+1/0", "above_valence_band_eV": 1.31, "below_conduction_band_eV": 0.03, "kind": "shallow donor"}]}, "ground_state": {"method": "r²SCAN+rVV10", "program": "our DFT code", "energy_above_hull_meV_per_atom": 42, "magnetic_order": "none"}, "notes_on_the_results": {"notes": ["VASP then ran HSE06 on two of the defect's structures and on the perfect cell, with the atoms held. Those are the states that were stable in r²SCAN or might become so, and the hybrid hasn't tested any other charge. The valence-band top is the perfect cell's highest level, moved by r²SCAN's step from its k-point to the true top, and the gap of 1.3 eV is HSE06's by our DFT code.", "As the Fermi level rises through the gap, the defect's charge goes from +1 to 0. (+1/0) is shallow: no deeper state of its electron was found, and a hydrogen-like model with a calculated band mass of 0.23 free-electron masses binds it by roughly 0.034 eV. No negative state was found to be stable in the gap.", "Counting from the valence-band top, the study from r²SCAN+rVV10's energies, in the same gap, has (+1/0) shallow, about 0.034 eV from the conduction-band bottom by a hydrogen-like model.", "At a charge of +1, it has 3 S at 2.42 Å and 3 Se at 2.57 Å, where Mg had 3 S at 2.53 Å and 3 Se at 2.70 Å.", "The remaining notes are on the crystal's structure and ground state.", "At its size, the gap in r²SCAN+rVV10 is typically 20 to 40% too narrow, by our tests, and can be under half the real one."]}, "run_times": {"this_property": ["Our DFT code, r²SCAN single point (9 atoms, 72 k-points): 4 s on 4 vCPUs (Intel Xeon 6975P-C).", "Our DFT code, r²SCAN single point (9 atoms, 300 k-points): 3 s on 16 vCPUs (AMD EPYC).", "Our DFT code, r²SCAN single point with band energies, 3 runs (9 atoms, 144 k-points): from 10 s (bands at 4 k-points) to 38 s (bands at 95 k-points) on 4 vCPUs, summing to 61 s.", "Our DFT code, HSE06 single point (9 atoms, 98 k-points): 23 s on 16 vCPUs (Intel Xeon).", "Our DFT code, r²SCAN DFPT Γ-point phonons, permittivity and Born charges with their ground state (9 atoms, 144 k-points, 432-point k-mesh for the density and further k-points of its own for the field's response): 3.1 min on 4 vCPUs (Intel Xeon 6975P-C).", "pydefect, finite-size charge corrections, 15 runs: 2 to 4 s each on 4 vCPUs, summing to 34 s.", "Its runs, timed or not, include those on the perfect crystal, and the semilocal search for the defect's structures."]}}